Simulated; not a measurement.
{"formula": "Zr4Cr2Ge5", "space_group": "Ibam", "property": "orbital make-up of the electronic states", "method": {"name": "r²SCAN, with Löwdin's projections of the states", "program": "our DFT code", "known_error": "In our tests on 61 crystals, our DFT code and VASP agreed within 0.05 eV on a centre and 1 point on a share nine times in ten, but another choice of orbitals often changes a share by 10 to 60% of itself, and typically moves a centre by 0.1 eV, or by 0.3 for an early metal's d and 0.7 for a metal's p."}, "notes": ["Our DFT code projects the states on free atoms' orbitals, made orthogonal by Löwdin's method, and our own script averages over energy, so counts and shares are approximate.", "A shell's centre is the mean energy of the middle 80% of its filled states, over all its element's atoms, and its marks are the means around their 10% and 90% points. Its count includes its share of the bonds, so a formally empty shell has one too.", "Energies are from the Fermi level, and states are counted down to −17 eV. A shell may have gaps between its marks, so its centre is a mean and needn't be a level. Weight in a distant band can pull a mark far out, and the centre too.", "Densities of states are of both spins, and are converged to about 5%, except beside narrow peaks and in dips. Those at the Fermi level are averaged over about 0.1 eV, so beside a steep edge they take in its tail.", "The rest of the states lies in shells that aren't named, such as most elements' outer s, or in no orbital, as between the atoms. Most metals' empty p shells aren't projected on, so their neighbours' counts and shares take in part of that weight.", "The remaining notes are on the crystal's structure and ground state.", "r²SCAN puts the magnetic metals Cr, Fe and Co too low in energy beside many of their compounds, so one that has been made can seem unstable, most of all where that element is among its competing phases.", "r²SCAN can give a metal moments that are too large, or that the real one lacks, and can choose the wrong order."], "values": {"filled_shells": {"Zr 4d": {"electrons_per_atom": 3.1, "centre_eV": -2.4, "lower_mark_eV": -6.7, "upper_mark_eV": -0.5}, "Cr 3d": {"electrons_per_atom": 5.0, "centre_eV": -2.39, "lower_mark_eV": -4.5, "upper_mark_eV": -0.7}, "Ge 4s": {"electrons_per_atom": 1.4, "centre_eV": -9.17, "lower_mark_eV": -10.7, "upper_mark_eV": -5.6}, "Ge 4p": {"electrons_per_atom": 3.0, "centre_eV": -3.26, "lower_mark_eV": -5.9, "upper_mark_eV": -1.3}}, "states_at_the_fermi_level_per_eV_per_atom": 0.49, "mean_states_per_eV_per_atom_in_ranges_from_the_fermi_level": {"−1.5 to 0 eV": 0.52, "−0.3 to 0 eV": 0.46, "0 to 0.3 eV": 0.51, "0 to 1.5 eV": 0.64}, "shares_at_the_fermi_level_percent": {"Zr 4d": 52, "Cr 3d": 25, "Ge 4p": 17, "Ge 4s": 2, "the rest": 5}, "states_at_the_fermi_level_per_eV_per_atom_of_its_element": {"Zr 4d": 0.69, "Cr 3d": 0.67, "Ge 4s": 0.019, "Ge 4p": 0.18}}, "structure": {"cell": {"a": 8.265, "b": 17.434, "c": 5.394}, "sites": [["Zr", "8j", 0.1039, 0.1442, 0], ["Zr", "8j", 0.2232, 0.4414, 0], ["Cr", "8g", 0, 0.3007, 0.25], ["Ge", "4a", 0, 0, 0.25], ["Ge", "8j", 0.1008, 0.5836, 0], ["Ge", "8j", 0.2038, 0.7875, 0]], "relaxed_in": "r²SCAN", "starting_structure": "a guess, made by putting other elements into another crystal's structure, and relaxing or resizing it with learned potentials"}, "ground_state": {"method": "r²SCAN", "program": "our DFT code", "energy_above_hull_meV_per_atom": 41, "magnetic_order": "antiferromagnetic"}, "notes_on_the_results": {"notes": ["Within 1.5 eV of the Fermi level the density of states, per eV and atom and averaged over about 0.1 eV, is highest (0.83) at +0.40 eV. Within 1.5 eV of the Fermi level it is lowest (0.32) at −0.65 eV."]}, "run_times": {"this_property": ["Our DFT code, r²SCAN single point with density of states (44 atoms, 105 k-points, 384-point k-mesh for the density of states, spin-polarised): 9.2 min on 16 vCPUs (Intel Xeon)."]}}